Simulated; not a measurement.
{"formula": "Au(NO2)(NO3)4", "space_group": "P2_1/c", "property": "effective masses", "method": {"name": "r²SCAN+rVV10 without spin–orbit coupling or phonons, as the bare bands' conductivity masses, averaged over each edge's carriers at 300 K", "program": "The DFT code and BoltzTraP2 26.3.1"}, "notes": ["A carrier's mass is the harmonic mean over directions.", "The distance to the next band is the least at one k-point, among the states within 0.1 eV of the edge.", "A density-of-states mass gives the effective density of states at 300 K, and can lie under the conductivity mass where a band isn't parabolic.", "Spin–orbit coupling on its heavy atoms can change the masses markedly.", "Values are capped at 50 mₑ. A heavier mass is only rough, and the interpolation's noise can make it far too light.", "Coordinates of k are in the reciprocal axes of the conventional cell.", "The remaining notes are on the crystal's structure and ground state.", "In a crystal of molecules, the gap in r²SCAN+rVV10 was typically 35 to 45% narrower than by G₀W₀ in our tests."], "caution": "Some of these results are doubtful; see the notes after them.", "values": {"electron_mass_mₑ": 15, "electron_masses_by_direction_mₑ": {"at 8° from the normal to the ab plane": 8.3, "at 8° from a": 14, "along b": "over 50"}, "electron_density_of_states_mass_mₑ": 16, "effective_density_of_conduction_states_at_300_K_per_cm3": 1.7e+21, "conduction_bottom_at": "zone-boundary point k = (0, 0.5, 0.5)", "distance_to_the_next_conduction_band_eV": 0.0, "hole_mass_mₑ": 27, "hole_masses_by_direction_mₑ": {"at 11° from c": 13, "at 11° from the normal to the bc plane": "over 50", "along b": "over 50"}, "hole_density_of_states_mass_mₑ": 17, "effective_density_of_valence_states_at_300_K_per_cm3": 1.8e+21, "valence_top_at": "Γ", "distance_to_the_next_valence_band_eV": 0.0}, "structure": {"cell": {"a": 7.576, "b": 7.982, "c": 9.158, "beta": 118.59}, "sites": [["Au", "2a", 0, 0, 0], ["N", "2d", 0.5, 0, 0.5], ["N", "4e", 0.1372, 0.0707, 0.767], ["N", "4e", 0.3094, 0.744, 0.6426], ["O", "4e", 0.0233, 0.5447, 0.1967], ["O", "4e", 0.1758, 0.1124, 0.9223], ["O", "4e", 0.2269, 0.1562, 0.714], ["O", "4e", 0.2375, 0.6118, 0.689], ["O", "4e", 0.2477, 0.7317, 0.9946], ["O", "4e", 0.3879, 0.0983, 0.4862], ["O", "4e", 0.4333, 0.6726, 0.2562]], "relaxed_in": "r²SCAN+rVV10", "starting_structure": "a calculated one from the Open Quantum Materials Database"}, "ground_state": {"method": "r²SCAN+rVV10", "program": "dft", "energy_above_hull_meV_per_atom": 0, "magnetic_order": "none"}, "notes_on_the_results": {"notes": ["Electrons, whose edge lies at the zone-boundary point k = (0, 0.5, 0.5): 8.28 mₑ at 8° from the normal to the ab plane, 14.3 at 8° from a and 92 along b, with a harmonic mean of 14.9. Their density-of-states mass, with all bands and valleys, is 16.3 mₑ. Two bands meet at the edge, to within 5 meV.", "Holes, whose edge lies at Γ: 12.9 mₑ at 11° from c, 52 at 11° from the normal to the bc plane and 62 along b, with a harmonic mean of 26.6. Their density-of-states mass, with all bands and valleys, is 17.4 mₑ. At the edge's own wavevector, the next band lies 0.04 eV lower. Among the states within 0.1 eV of the edge, that vertical distance falls to zero.", "HSE06 puts the conduction bottom at zone-boundary point k = (0.5, 0, 0), so the electrons' masses may differ from these."], "on_the_method": {"known_error": "We have no test on crystals of molecules or on bands as narrow as its electrons' and holes', whose masses depend strongly on the functional, and whose real carriers often hop as small polarons."}}, "run_times": {"this_property": ["r²SCAN+rVV10 single point with band energies, 5 runs (40 atoms, 3×3×3 k-mesh): from 10 s (bands at 40 k-points) to 38 s (bands at 320 k-points) on 16 vCPUs, summing to 2.1 min.", "BoltzTraP2, band interpolation and Boltzmann transport (40 atoms, 13 bands, 231 irreducible k-points): 8 s on 4 vCPUs (AMD EPYC).", "Together these used 35 vCPU-minutes."]}}